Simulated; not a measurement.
{"formula": "NaPa2UO8", "space_group": "F222", "property": "Bader charges", "method": {"name": "r²SCAN, with Bader's analysis of the density", "program": "our DFT code", "known_error": "In our tests on over 100 crystals, our DFT code's and VASP's mean charges of an element differed by 0.01 e in the median, and by about 0.3 e at most, in perchlorates, where our DFT code's match a calculation with all the electrons."}, "notes": ["A Bader charge is not an oxidation state: in a salt it's usually smaller, and in an alloy it also counts how the atoms share the space.", "Our own script averages the atoms' charges, and gives any maximum of the density on a bond between two like atoms of a non-metal or metalloid to those atoms.", "The values leave out spin–orbit coupling.", "The remaining notes are on the crystal's structure and ground state.", "Few compounds of Pa have been made, so a missing competing phase is likelier than usual.", "A partly filled 5f shell has several states in r²SCAN, and a calculation can end in one that is up to 0.1 eV per atom above the lowest, with another gap and another ranking of the magnetic orders. An order of the 5f electrons can distort a crystal far more here than it really does: in our tests it strained a cubic one by 3.5%.", "The ground state's moments on uranium are the spins alone, without the orbital moments that spin–orbit coupling brings. The real moments on uranium, and their order, may be quite different, or they may vanish.", "r²SCAN puts the filled 5f levels of uranium too high and the empty ones too low, so the real gap may be much wider than r²SCAN's, as it was by 1.5 to 2 eV in our tests of three dioxides.", "The ground state's two gaps alone don't show whether spin–orbit coupling has inverted the bands.", "With spin–orbit coupling a gap in r²SCAN is usually too narrow, unless the bands are inverted, so it needn't be nearer the real one than the gap without.", "r²SCAN can choose the wrong magnetic order, or give one to a crystal that really has none."], "caution": "The crystal's structure or ground state is in some doubt; see the notes after the results.", "values": {"mean_charges_e": {"Na": 0.89, "Pa": 2.98, "U": 2.84, "O": -1.21}, "mean_basin_volumes_Å3": {"Na": 7.4, "Pa": 15.0, "U": 14.9, "O": 12.7}}, "structure": {"cell": {"a": 7.461, "b": 7.704, "c": 10.69}, "sites": [["Na", "4a", 0, 0, 0], ["Pa", "4b", 0, 0, 0.5], ["Pa", "4c", 0.25, 0.25, 0.25], ["U", "4d", 0.25, 0.25, 0.75], ["O", "16k", 0.0174, 0.2443, 0.6297], ["O", "16k", 0.2346, 0.0162, 0.3705]], "relaxed_in": "r²SCAN", "starting_structure": "a calculated one from the Alexandria database"}, "ground_state": {"method": "r²SCAN", "program": "our DFT code", "energy_above_hull_meV_per_atom": 9, "magnetic_order": "ferromagnetic", "kind_of_order_is_decided_in_this_method": false}, "notes_on_the_results": {"notes": ["The remaining notes are on the crystal's structure and ground state.", "The crystal's relaxation began in space group I-4m2 with 12 atoms in the primitive cell, and didn't keep that symmetry.", "The magnetic order is undecided, since the lowest states are too close to rank with confidence."]}, "run_times": {"this_property": ["Our DFT code, r²SCAN single point with Bader charges (12 atoms, 245 k-points, spin-polarised): 2.2 min on 4 vCPUs (Intel Xeon)."]}}